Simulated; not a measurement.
{"title": "Cu dissolved in β-Ta", "series": ["Cu in elemental metals, between the sites", "Cu in elemental metals, on the host's site", "Guests in β-Ta, between the sites", "Guests in β-Ta, on the host's site"], "method": "Plane-wave PAW DFT in our DFT code, in a neutral periodic cell of the ideal crystal, of fixed size, at 0 K, with no zero-point energy or spin–orbit coupling. The learned potential PET-OMat-S 1.0 proposed starting structures, and gives none of the values. r²SCAN relaxed them with quicker settings: a 2×2×2 k-mesh, a smearing of 0.2 eV, coarser grids, larger cores for a host's late metals, and plane waves that fade out around 390 eV. r²SCAN's energies are single points at those structures, on a 5×5×5 mesh (interpolated from a coarser one) with that cutoff at 450 eV and a search for lower electronic and magnetic states, and are extrapolated from a smearing of 0.1 eV to none. PBEsol, RPBE and optB86b-vdW gave single points on the coarse mesh, with spin only where r²SCAN has moments and with those structures stretched to each one's own lattice, and take r²SCAN's correction for the mesh. Tantalum has 13 valence electrons.", "definitions": "A solution energy is that of putting one guest atom in the crystal, and is positive where that costs energy. The guest comes from face-centred cubic Cu. A removed host atom joins the host. A relaxation volume is by how much the defect would swell the crystal at a fixed shape (which the bulk modulus also assumes), from the cell's pressure. The strain energy is roughly what that swelling would take off the solution energy, and hasn't been taken off. A route's highest saddle includes the making of any vacancy, and so is its activation energy in equilibrium, along its easiest direction. Routes and sites that aren't listed aren't compared, and may be lower.", "known_errors": "These solution energies haven't been checked against measurements. Fast diffusers' activation energies in Ti and Zr were on average 24% off the measured ones. That misses our mark for the values. In tests, a final mesh 1.6 times as dense moved 9 solution energies by 0.03 eV on average (0.9% of their size, and 0.06 eV at most). Cells of twice the size moved 15 solution energies by 0.05 eV on average (1.4% of their size, and 0.19 eV at most). VASP in our DFT code's place moved 9 solution energies by 0.01 eV on average (0.3% of their size, and 0.03 eV at most).", "host": {"name": "β-Ta", "structure": "σ type (the β phase)", "space_group": "P4_2/mnm (136)", "r²SCAN lattice constants, Å": [10.209, 10.209, 5.304], "r²SCAN bulk modulus, GPa": 203, "supercell": "120 sites, at least 14.44 Å from their images"}, "sites": {"on the Ta site": {"solution energy, eV": {"r²SCAN": 0.28, "PBEsol": 0.18, "RPBE": 0.28, "optB86b-vdW": 0.2}, "agreement": "r²SCAN, PBEsol, RPBE and optB86b-vdW put it from 0.18 to 0.28 eV, a spread of 36% of r²SCAN's value.", "in r²SCAN": {"guest's nearest atoms' distances, Å": {"Ta": [2.65, 2.71, 2.81, 2.81, 2.83, 2.86, 2.96, 2.96, 2.96, 2.96, 3.14, 3.14]}, "guest's Bader charge, e": -0.96, "guest's Bader volume, Å³": 16.0, "guest's moment, μB": 0.0, "relaxation volume, Å³": -7.7, "those distances in the perfect crystal, Å": {"Ta": [2.75, 2.79, 2.86, 2.89, 2.9, 2.9, 2.95, 2.95, 2.98, 2.98, 3.12, 3.12]}, "guest's distance from the site, Å": 0.02, "largest move of a host atom, Å": 0.1, "strain energy of the fixed cell, eV": 0.02, "atoms around the guest (x y z from it, Å)": "Ta 0.67 -2.56 0.00; Ta -1.93 -1.90 0.00; Ta 0.31 1.11 -2.57; Ta 0.31 1.11 2.57; Ta -0.61 2.76 0.00; Ta 1.96 2.08 0.00; Ta -2.58 0.65 -1.30; Ta -2.58 0.65 1.30; Ta 2.55 -0.75 -1.31; Ta 2.55 -0.75 1.31; Ta -0.39 -1.58 2.68; Ta -0.39 -1.58 -2.69", "each Wyckoff site's energy over the lowest, with the quicker settings, eV": [["2a", 0.34], ["4f", 1.94], ["8i", 0.95], ["8i", 0.0], ["8j", 1.0]]}}, "added, as an interstitial": {"solution energy, eV": {"r²SCAN": 2.45, "PBEsol": 2.46, "RPBE": 2.46, "optB86b-vdW": 2.43}, "agreement": "r²SCAN, PBEsol, RPBE and optB86b-vdW put it from 2.43 to 2.46 eV, a spread of 1% of r²SCAN's value.", "in r²SCAN": {"form": "The guest lies off the sites, 1.77 Å from the nearest.", "guest's nearest atoms' distances, Å": {"Ta": [2.28, 2.36, 2.36, 2.55, 2.56]}, "guest's Bader charge, e": -1.24, "guest's Bader volume, Å³": 15.1, "guest's moment, μB": 0.0, "relaxation volume, Å³": 14.4, "atoms around the guest (x y z from it, Å)": "Ta 1.62 -1.61 -0.01; Ta -1.26 1.28 -1.53; Ta -1.27 1.28 1.52; Ta -1.42 -2.11 0.00; Ta 2.12 1.44 0.00; Ta -0.33 -1.59 2.59; Ta -0.33 -1.59 -2.60; Ta 1.60 0.34 2.59; Ta 1.60 0.34 -2.60; Ta -3.45 0.11 0.00; Ta -0.10 3.47 0.00", "strain energy of the fixed cell, eV": 0.06}}}, "compared": {"lowest of these sites": {"r²SCAN": "Ta site", "PBEsol": "Ta site", "RPBE": "Ta site", "optB86b-vdW": "Ta site"}, "each route's highest saddle over the guest on its lowest site, eV": {"as an interstitial": {"r²SCAN": 3.1, "PBEsol": 3.16, "RPBE": 3.01, "optB86b-vdW": 3.09}}}, "run_times": ["r²SCAN relaxation of the perfect supercell, in our DFT code (120 atoms): 214 s on 16 vCPUs (AMD EPYC).", "r²SCAN single points at the full cutoff, on the fine mesh with a search for lower electronic states, and on the coarse mesh, in our DFT code, 7 runs (120 to 121 atoms): 1,021 to 2,269 s each on 16 vCPUs (AMD EPYC, Intel Xeon).", "single points in PBEsol, RPBE, optB86b-vdW, in our DFT code, 3 runs (120 to 121 atoms): 202 to 2,087 s each on 8 vCPUs (AMD EPYC, Intel Xeon).", "relaxations of a reference crystal or molecule in each functional, in our DFT code, 6 runs (1 to 30 atoms): 5 to 105 s each on 8 vCPUs (AMD EPYC).", "a search for single sites' forms with the learned potential PET-OMat-S 1.0, which only proposes structures (120 atoms): 426 s on 4 vCPUs (AMD EPYC).", "r²SCAN relaxations of one site, in our DFT code (120 atoms): 1,394 s on 8 vCPUs (AMD EPYC).", "a search for forms and paths with the learned potential PET-OMat-S 1.0, which only proposes structures (121 atoms): 603 s on 8 vCPUs (Intel Xeon).", "a stretch of the search for the lowest path, which is many r²SCAN relaxations and elastic bands, in our DFT code, 8 runs (121 atoms): 3 to 4,467 s each on 16 vCPUs (AMD EPYC)."]}